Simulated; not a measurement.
{"formula": "PaIr3", "space_group": "Pm-3m", "property": "Mössbauer parameters", "of": {"nucleus": "193Ir"}, "method": {"name": "r²SCAN", "program": "dft", "known_error": "These runs use's own PAW data, which differ from the ground state's."}, "notes": ["Spin–orbit coupling is left out, which can move the gradients at and beside Pa and Ir. In our tests it moved some heavy elements' by next to nothing, and Bi's in Bi₂Se₃ by over half.", "The remaining notes are on the crystal's structure and ground state.", "Few compounds of Pa have been made, so a missing competing phase is likelier than usual.", "DFT can miss strong correlation in the 5f bands of protactinium, so the real states at the Fermi level may be quite different."], "values": {"sites": {"Ir": {"isomer_shift_mm_per_s": 0.63, "quadrupole_splitting_mm_per_s": -1.35, "Vzz_1e21_V_per_m2": -8.76, "asymmetry": 0, "Vzz_axis": "along ⟨100⟩"}}}, "structure": {"cell": {"a": 4.063}, "sites": [["Pa", "1a", 0, 0, 0], ["Ir", "3c", 0, 0.5, 0.5]], "relaxed_in": "r²SCAN", "starting_structure": "a measured one from the Crystallography Open Database"}, "ground_state": {"method": "r²SCAN", "program": "dft", "energy_above_hull_meV_per_atom": 0, "magnetic_order": "none"}, "notes_on_the_results": {"notes": ["The parameters are for atoms at rest. Velocities are for the γ ray of 73 keV. The splitting has the sign of eQVzz, for the ground level's tabulated quadrupole moment Q of +751 mb (Stone, IAEA, INDC(NDS)-0833, 2021).", "By Löwdin's projections in the DFT code, Ir's d orbitals hold 7.83 electrons, and dxy + dx²−y² − (dxz + dyz)/2 − dz² is +0.04, with z along the axis of Vzz. These counts move charge from anions to cations, so they compare only between sites with like neighbours, and to about 0.03 electron. A positive imbalance makes Vzz more positive, but uneven p orbitals, which aren't counted, often outweigh it.", "The isomer shift is against Ir metal, from the density at the nucleus by a straight line that is fitted to the measured shifts of 7 sites. So few sites make the known error itself unsure, and five of them are complex ions, which we calculated in salts of our own choice."]}, "run_times": {"this_property": ["r²SCAN single point with electric field gradients (4 atoms, 16,384 k-points): 30 s on 4 vCPUs (Intel Xeon).", "r²SCAN single point with electric field gradients on a coarser k-mesh as a check (4 atoms, 5,488 k-points): 40 s on 4 vCPUs (Intel Xeon).", "r²SCAN single point (4 atoms, 3,456 k-points): 15 s on 4 vCPUs (AMD EPYC).", "Together these used 5.7 vCPU-minutes."]}}